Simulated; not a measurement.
{"formula": "NaZnVF6", "space_group": "P-31c", "property": "effective masses", "method": {"name": "r²SCAN+U without spin–orbit coupling or phonons, as the bare bands' conductivity masses, averaged over each edge's carriers at 300 K", "program": "The DFT code and BoltzTraP2 26.3.1"}, "notes": ["A carrier's mass is the harmonic mean over directions.", "The distance to the next band is the least at one k-point, among the states within 0.1 eV of the edge.", "A density-of-states mass is that of one band with both spins which would hold as many carriers.", "The moments are held in their order, which a real crystal may have lost at 300 K. Another order, even of nearly the same energy, can halve or double a heavy mass.", "Values are capped at 50 mₑ. A heavier mass is only rough, and the interpolation's noise can make it far too light.", "These masses can depend strongly on the U, and with the same U two codes differed by a quarter in one of our tests. Real carriers in such a crystal may hop as small polarons, which are left out.", "The remaining notes are on the crystal's structure and ground state.", "In our tests on five chlorides and bromides, the gap in r²SCAN with a U was up to 1.5 eV too narrow. We have tested no fluoride, whose gap may be several eV too narrow.", "r²SCAN+U can choose the wrong magnetic order, or give one to a crystal that really has none."], "caution": "Some of these results are doubtful; see the notes after them.", "values": {"electron_mass_mₑ": 16, "electron_masses_by_direction_mₑ": {"in the ab plane": 11, "along c": "over 50"}, "electron_density_of_states_mass_mₑ": 9.1, "effective_density_of_conduction_states_at_300_K_per_cm3": 6.8e+20, "conduction_bottom_at": "Γ", "distance_to_the_next_conduction_band_of_its_spin_eV": 0.0, "distance_to_the_conduction_bottom_of_the_other_spin_eV": 1.19, "hole_mass_mₑ": "over 50", "hole_masses_by_direction_mₑ": {"in the ab plane": 44, "along c": "over 50"}, "hole_density_of_states_mass_mₑ": 25, "effective_density_of_valence_states_at_300_K_per_cm3": 3.1e+21, "valence_top_at": "M", "distance_to_the_next_valence_band_of_its_spin_eV": 0.0, "distance_to_the_valence_top_of_the_other_spin_eV": 2.54}, "structure": {"cell": {"a": 5.263, "c": 9.563}, "sites": [["Na", "2b", 0, 0, 0], ["Zn", "2c", "1/3", "2/3", 0.25], ["V", "2d", "2/3", "1/3", 0.25], ["F", "12i", 0.0126, 0.3639, 0.6403]], "relaxed_in": "r²SCAN+U (U = 1 eV on V)", "starting_structure": "a calculated one from the Alexandria database"}, "ground_state": {"method": "r²SCAN+U", "program": "dft", "energy_above_hull_meV_per_atom": 20, "magnetic_order": "ferromagnetic", "kind_of_order_is_decided_in_this_method": false}, "notes_on_the_results": {"notes": ["Electrons, whose edge lies at Γ: 10.7 mₑ in the ab plane and 1400 along c, with a harmonic mean of 16.0. Their density-of-states mass, that of one band with both spins which would hold as many carriers as all their valleys do, is 9.05 mₑ. At the edge's own wavevector, the next band of its spin lies 0.01 eV higher. Among the states within 0.1 eV of the edge, that vertical distance falls to zero. The other spin's edge lies about 1.19 eV higher.", "Holes, whose edge lies at M: 44.5 mₑ in the ab plane and 230 along c, with a harmonic mean of 61. Their density-of-states mass, that of one band with both spins which would hold as many carriers as all their valleys do, is 24.9 mₑ. At the edge's own wavevector, the next band of its spin lies 0.03 eV lower. Among the states within 0.1 eV of the edge, that vertical distance falls to zero. The other spin's edge lies about 2.54 eV lower.", "The gap of these bands, 1.86 eV, is well under HSE06's, 3.67, but HSE06 can overstate the gaps of such compounds, so either may be the nearer.", "The remaining notes are on the crystal's structure and ground state.", "The magnetic order is undecided, since the lowest states are too close to rank with confidence."], "on_the_method": {"known_error": "We have no test on magnets or on bands as narrow as its electrons' and holes', whose masses depend strongly on the functional and the U, and whose real carriers often hop as small polarons."}}, "run_times": {"this_property": ["r²SCAN+U single point with band energies, 4 runs (18 atoms, 196 k-points, spin-polarised): from 15 s (bands at 40 k-points) to 86 s (bands at 320 k-points) on 16 vCPUs (Intel Xeon), summing to 3.0 min.", "BoltzTraP2, band interpolation and Boltzmann transport (18 atoms, 6 bands, 40 irreducible k-points): 3 s on 4 vCPUs (AMD EPYC).", "Together these used 48 vCPU-minutes."]}}